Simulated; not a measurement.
{"formula": "C17H12Cl2FeO", "space_group": "P-1", "property": "Mössbauer parameters", "of": {"nucleus": "57Fe"}, "method": {"name": "r²SCAN+rVV10", "program": "dft", "known_error": "In our tests its isomer shifts missed 37 measured ones by 0.07 mm/s on average, and its splittings were typically a quarter off, but far more in FeSi, FeP and FeSe and where d orbitals are nearly degenerate."}, "notes": ["The parameters are for atoms at rest. Velocities are for the γ ray of 14.41 keV. The splitting has the sign of eQVzz, for the excited level's tabulated quadrupole moment Q of +160 mb (Stone, IAEA, INDC(NDS)-0833, 2021).", "The isomer shift is against α-iron, at room temperature, from the density at the nucleus by a straight line that is fitted to the measured shifts of 37 sites."], "caution": "The crystal's structure or ground state is in some doubt; see the notes after the results.", "structure": {"cell": {"a": 6.148, "b": 9.883, "c": 11.734, "alpha": 77.21, "beta": 76.58, "gamma": 78.95}, "sites": [["Fe", "2i", 0.1651, 0.2712, 0.2287], ["H", "2i", 0.0144, 0.4362, 0.4065], ["H", "2i", 0.0058, 0.1311, 0.8112], ["H", "2i", 0.0529, 0.8862, 0.5601], ["H", "2i", 0.1642, 0.4893, 0.7921], ["H", "2i", 0.176, 0.4731, 0.0197], ["H", "2i", 0.2533, 0.8185, 0.751], ["H", "2i", 0.2961, 0.6809, 0.2029], ["H", "2i", 0.394, 0.0397, 0.3619], ["H", "2i", 0.4592, 0.3527, 0.3421], ["H", "2i", 0.4733, 0.0644, 0.1245], ["H", "2i", 0.4571, 0.2491, 0.9892], ["H", "2i", 0.4389, 0.6256, 0.8976], ["C", "2i", 0.0121, 0.4749, 0.2112], ["C", "2i", 0.0307, 0.1099, 0.3487], ["C", "2i", 0.0382, 0.1601, 0.025], ["C", "2i", 0.0756, 0.8528, 0.7512], ["C", "2i", 0.0953, 0.1316, 0.1436], ["C", "2i", 0.1059, 0.4351, 0.3163], ["C", "2i", 0.1587, 0.172, 0.808], ["C", "2i", 0.192, 0.4561, 0.1118], ["C", "2i", 0.2111, 0.1876, 0.9137], ["C", "2i", 0.267, 0.0707, 0.3072], ["C", "2i", 0.3005, 0.2097, 0.6999], ["C", "2i", 0.3094, 0.0852, 0.1809], ["C", "2i", 0.3429, 0.3909, 0.2819], ["C", "2i", 0.3964, 0.4037, 0.1553], ["C", "2i", 0.4109, 0.2376, 0.909], ["C", "2i", 0.4483, 0.7225, 0.1995], ["C", "2i", 0.495, 0.266, 0.6956], ["O", "2i", 0.1589, 0.8371, 0.9829], ["Cl", "2i", 0.2367, 0.188, 0.5701], ["Cl", "2i", 0.3348, 0.6791, 0.4393]], "relaxed_in": "r²SCAN+rVV10", "starting_structure": "a measured one from the Crystallography Open Database"}, "values": {"sites": {"Fe": {"isomer_shift_mm_per_s": 0.4, "quadrupole_splitting_mm_per_s": 1.85, "Vzz_1e21_V_per_m2": 11.0, "asymmetry": 0.25, "Vzz_axis": "at 37° to its shortest bond (to C)"}}}, "ground_state": {"method": "r²SCAN+rVV10", "program": "dft", "energy_above_hull_meV_per_atom": 263, "magnetic_order": "none"}, "notes_on_the_results": {"notes": ["By Löwdin's projections, Fe's d orbitals hold 6.87 electrons, and dxy + dx²−y² − (dxz + dyz)/2 − dz² is +0.61, with z along the axis of Vzz. These counts move charge from anions to cations, so they compare only between sites with like neighbours, and to about 0.03 electron. A positive imbalance makes Vzz more positive, but uneven p orbitals, which aren't counted, often outweigh it.", "The remaining notes are on the crystal's structure and ground state.", "In our tests on crystals of molecules, so narrow a gap in r²SCAN+rVV10 was typically 40 to 50% narrower than HSE06's."]}, "run_times": {"this_property": ["r²SCAN+rVV10 single point with electric field gradients (66 atoms, 72 k-points): 32 s on 16 vCPUs (AMD EPYC).", "r²SCAN+rVV10 single point (66 atoms, 72 k-points): 53 s on 16 vCPUs (Intel Xeon).", "Together these used 23 vCPU-minutes."]}}